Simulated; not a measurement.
{"material": "amorphous Sn₇₂Mg₁₅W₁₃ oxide", "family": "amorphous oxide semiconductors", "design": {"base": "Sn", "second": "W", "second_percent": 13, "third": "Mg", "third_percent": 15, "fourth": null, "fourth_percent": 0}, "nominal_atomic_percent": {"Mg": 5.03, "O": 66.44, "Sn": 24.16, "W": 4.36}, "method": "One cell of this glass, which learned potentials quenched from the melt and DFT then relaxed. One cell's values scatter about the glass's. Springs kept the hot anions from pairing. So fast a quench leaves more disorder than a real glass has, and the composition may really crystallise or unmix. VASP then calculated the cells in r²SCAN+rVV10 at one k-point, without spin. A cell counts as relaxed if no force is over 0.15 eV/Å. A learned potential proposes how the ions follow a strain or a field, and directions in which it slides are pinned. That can leave one cell's modulus a fifth too high. The moduli are Voigt's averages, an upper bound. Neighbours are counted within 1.32 times the cation's usual distance to its three nearest anions, and their means are over the cations. The mean bond length averages each kind of bond's median. The formation energy is from the elements' crystals and molecules, whose runs had their own cutoff and k-meshes, with no correction. The electrons' responses are plain r²SCAN's. ε∞ is from our DFT code, by perturbation theory on a 3×3×3 mesh, with the cells as VASP had relaxed them. The ions' part of κ is VASP's, with Born charges from a finite field at one k-point. The spectrum is VASP's, of independent electrons on a 3×3×3 mesh, with the empty bands raised by HSE06's shift. Tauc's line is fitted where α is 30,000 to 200,000 per cm, and no gap is given where it ends well below the cells' lowest transitions. The index is at 633 nm, from our DFT code's ε∞, with that spectrum's dispersion.", "check_against_measurements": {"summary": "Against measurements on dense films and bulk glasses of oxides and oxynitrides, this method's mean error, and its root-mean-square error in a change, were: density 1% low and 5% (45 cases); Young's modulus 18% low and 21% (29 cases); index 1% high and 3% (34 cases); dielectric constant κ 3% low and 37% (76 cases); Tauc gap 13% low and 23% (31 cases, and 1 with no value). Over amorphous materials of all sorts, they were 1% high and 2% for 50 bond lengths, and 1% high and 13% for 53 coordination numbers. No formation energy or thermal conductivity was compared. Those cases had ε∞ from VASP's finite field at one k-point, so the index and κ with our DFT code's ε∞ haven't been compared with measurements.", "properties": {"density": {"bar": "met", "least_change_taken_as_resolved": "12%"}, "Young's modulus": {"bar": "missed, with an error in a change of 21% (23% among films), against a bar of 11% and 64% for predicting no change", "least_change_taken_as_resolved": "26%"}, "refractive index": {"bar": "missed, with an error in a change of 4.1% among films, against a bar of 3.5% and 19% for predicting no change", "least_change_taken_as_resolved": "7%"}, "dielectric constant κ": {"bar": "missed, with an error in a change of 37% (45% among films), against a bar of 15% and 90% for predicting no change", "least_change_taken_as_resolved": "57%"}, "mean bond length": {"bar": "missed, with an error in a change of 2.7% among films, against a bar of 2% and 22% for predicting no change", "least_change_taken_as_resolved": "4%"}, "mean coordination number": {"bar": "missed, with an error in a change of 13% (15% among films), against a bar of 10% and 69% for predicting no change", "least_change_taken_as_resolved": "17%"}}}, "atoms_in_the_cell": {"Mg": 5, "O": 65, "Sn": 24, "W": 4}, "density_g_per_cm3": 6.434, "youngs_modulus_gpa": 99.254, "mean_coordination": 5.818, "mean_bond_length_angstrom": 2.042, "formation_energy_ev_per_atom": -1.942, "static_dielectric_constant": 20.787, "refractive_index": 2.105, "tauc_gap_ev": 3.034, "bulk_modulus_gpa": 97.581, "shear_modulus_gpa": 37.3, "electronic_dielectric_constant": 4.232, "hse06_gap_between_levels_at_gamma_ev": 2.662, "failures": [], "structure_from_the_learned_potential": {"cubic_cell_side_angstrom": 10.723, "positions_angstrom": {"Mg": [[5.131, 2.287, 3.369], [8.713, 5.106, 8.66], [7.436, 7.883, 2.72], [0.858, 10.113, 0.036], [2.615, 7.146, 5.524]], "O": [[1.039, 3.255, 1.391], [0.479, 3.053, 5.262], [3.865, 4.044, 7.996], [7.541, 9.812, 9.926], [0.434, 6.601, 1.253], [10.08, 7.04, 9.127], [9.55, 3.178, 2.33], [0.808, 9.501, 2.359], [1.545, 9.794, 8.86], [0.045, 9.551, 5.992], [1.514, 1.307, 3.823], [2.388, 0.243, 0.79], [8.401, 1.665, 10.36], [3.092, 6.779, 2.097], [7.756, 10.079, 1.906], [2.477, 4.453, 3.077], [4.821, 4.642, 1.549], [7.656, 3.546, 8.157], [4.985, 4.04, 4.241], [6.293, 9.168, 6.506], [3.325, 9.117, 2.781], [0.137, 1.587, 9.373], [2.851, 2.761, 10.198], [6.616, 5.463, 6.236], [9.288, 8.407, 3.237], [4.555, 0.508, 3.895], [5.563, 4.938, 9.561], [7.768, 7.35, 0.558], [7.977, 3.391, 4.706], [2.283, 8.42, 0.473], [1.079, 4.165, 8.176], [4.438, 6.646, 4.894], [1.911, 6.818, 8.728], [4.199, 10.515, 6.236], [2.432, 8.658, 6.75], [9.512, 1.542, 6.82], [5.605, 2.891, 6.598], [1.342, 7.507, 3.955], [7.542, 4.494, 0.742], [1.732, 1.044, 6.891], [4.339, 9.303, 8.711], [8.399, 7.325, 5.652], [10.392, 0.706, 1.099], [4.823, 7.204, 10.354], [10.39, 5.337, 4.362], [5.644, 7.154, 2.091], [9.503, 9.439, 8.401], [2.534, 5.19, 5.857], [4.653, 6.622, 7.402], [5.674, 1.917, 10.248], [3.816, 2.033, 1.898], [7.589, 5.678, 3.329], [9.561, 0.637, 4.171], [2.578, 5.294, 10.62], [0.467, 6.947, 6.398], [9.421, 4.876, 6.844], [3.455, 1.033, 8.655], [9.937, 8.906, 0.223], [9.978, 4.414, 10.158], [7.629, 7.075, 8.661], [7.144, 1.011, 7.879], [5.136, 10.316, 0.721], [6.734, 2.068, 2.249], [6.227, 9.046, 3.892], [6.935, 0.814, 5.072]], "Sn": [[4.284, 8.451, 1.117], [0.579, 3.674, 3.356], [4.591, 4.775, 6.124], [10.223, 7.95, 4.905], [6.575, 7.307, 6.978], [0.276, 0.93, 5.487], [6.956, 0.684, 0.696], [2.788, 0.314, 2.774], [7.612, 2.318, 6.392], [3.907, 1.08, 10.652], [8.977, 0.691, 8.601], [0.622, 4.825, 6.313], [4.37, 5.695, 3.213], [8.385, 5.337, 5.175], [2.963, 3.796, 1.207], [6.196, 5.889, 0.494], [0.711, 5.77, 10.022], [1.844, 2.364, 8.436], [3.765, 5.942, 9.054], [9.624, 10.323, 2.54], [5.775, 3.125, 8.629], [7.696, 3.792, 2.589], [0.567, 8.368, 7.852], [10.127, 2.571, 0.378]], "W": [[8.58, 8.336, 9.947], [1.515, 7.783, 2.082], [3.193, 10.059, 7.69], [5.735, 10.242, 5.063]]}}, "structure_relaxed_by_dft": {"cubic_cell_side_angstrom": 10.7, "positions_angstrom": {"Mg": [[5.115, 2.265, 3.378], [8.677, 5.089, 8.654], [7.438, 7.854, 2.704], [0.834, 10.157, 10.686], [2.621, 7.127, 5.525]], "O": [[1.036, 3.267, 1.382], [0.452, 3.063, 5.25], [3.808, 3.99, 7.979], [7.539, 9.817, 9.893], [0.42, 6.586, 1.268], [10.047, 7.05, 9.113], [9.524, 3.193, 2.328], [0.839, 9.516, 2.405], [1.548, 9.775, 8.835], [0.056, 9.516, 5.954], [1.516, 1.328, 3.834], [2.386, 0.223, 0.787], [8.389, 1.682, 10.337], [3.089, 6.752, 2.087], [7.747, 10.046, 1.908], [2.474, 4.445, 3.098], [4.823, 4.64, 1.537], [7.646, 3.515, 8.137], [4.989, 4.034, 4.22], [6.284, 9.159, 6.497], [3.312, 9.076, 2.778], [0.177, 1.589, 9.364], [2.874, 2.762, 10.191], [6.591, 5.441, 6.235], [9.294, 8.363, 3.201], [4.529, 0.478, 3.866], [5.538, 4.905, 9.524], [7.76, 7.331, 0.545], [7.958, 3.381, 4.696], [2.277, 8.39, 0.468], [1.054, 4.177, 8.184], [4.439, 6.64, 4.895], [1.891, 6.814, 8.713], [4.179, 10.48, 6.201], [2.428, 8.638, 6.738], [9.498, 1.539, 6.812], [5.577, 2.87, 6.577], [1.371, 7.473, 3.952], [7.53, 4.486, 0.73], [1.744, 1.067, 6.884], [4.358, 9.264, 8.679], [8.369, 7.321, 5.632], [10.375, 0.72, 1.109], [4.799, 7.182, 10.321], [10.344, 5.36, 4.335], [5.648, 7.143, 2.078], [9.489, 9.428, 8.374], [2.527, 5.168, 5.851], [4.628, 6.592, 7.389], [5.678, 1.895, 10.229], [3.797, 2.027, 1.909], [7.541, 5.671, 3.323], [9.537, 0.636, 4.171], [2.561, 5.274, 10.598], [0.475, 6.921, 6.383], [9.387, 4.88, 6.839], [3.466, 1.01, 8.659], [9.922, 8.913, 0.242], [9.942, 4.422, 10.146], [7.597, 7.068, 8.637], [7.112, 0.982, 7.847], [5.132, 10.281, 0.725], [6.708, 2.058, 2.238], [6.223, 8.998, 3.878], [6.913, 0.819, 5.035]], "Sn": [[4.281, 8.428, 1.114], [0.572, 3.697, 3.348], [4.567, 4.744, 6.107], [10.206, 7.897, 4.877], [6.542, 7.294, 6.958], [0.283, 0.93, 5.48], [6.956, 0.671, 0.692], [2.745, 0.291, 2.774], [7.595, 2.296, 6.369], [3.911, 1.081, 10.661], [8.95, 0.697, 8.584], [0.611, 4.816, 6.314], [4.391, 5.705, 3.204], [8.349, 5.327, 5.166], [2.962, 3.797, 1.226], [6.184, 5.875, 0.47], [0.698, 5.775, 10.02], [1.888, 2.399, 8.419], [3.734, 5.917, 9.035], [9.613, 10.293, 2.54], [5.762, 3.094, 8.608], [7.663, 3.785, 2.581], [0.571, 8.358, 7.814], [10.11, 2.58, 0.374]], "W": [[8.578, 8.323, 9.919], [1.518, 7.782, 2.085], [3.198, 10.043, 7.679], [5.721, 10.21, 5.034]]}}, "run_times": ["r²SCAN response to a field in our DFT code, 4 runs (98 to 102 atoms): 30 to 36 s each on one H100."]}